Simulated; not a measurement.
{"formula": "La2O2(SeO4)", "space_group": "C2/c", "property": "quasiparticle band gap", "method": {"name": "G₀W₀ from r²SCAN, without phonons or spin–orbit coupling, but for the values that name the coupling", "program": "dft", "known_error": "In our tests on 25 oxides such as SnO₂, CaO and LaAlO₃, G₀W₀ from r²SCAN missed 12 measured band gaps by 0.4 eV on average, either way, and lay 0.3 above 13 edges of absorption."}, "notes": ["r²SCAN puts the empty f levels of La among the d levels and mixes the two, which GW on fixed orbitals can't undo. Where those states form the conduction bottom, the gap can come out too wide. In our tests on eleven such crystals, a start from HSE06 gave from 0.7 eV less to 0.5 more than one from r²SCAN, and 0.2 less in the median, where in other wide gaps it gives 0.2 to 0.5 more.", "For the gap with spin–orbit coupling, each band edge is moved as the coupling moves it in r²SCAN.", "Excitons absorb light below this gap: by some tens of meV in a covalent semiconductor, by up to several tenths of an eV in an oxide, and by 1 to 4 eV where molecular ions or separate groups, such as NO₂⁻ or VO₄³⁻, hold them.", "The DFT code gives the quasiparticle levels, and our own scripts extrapolate them in plane waves and k-points and interpolate them onto a denser mesh of k-points.", "Coordinates of k are in the reciprocal axes of the conventional cell."], "structure": {"cell": {"a": 14.557, "b": 4.386, "c": 8.491, "beta": 107.18}, "sites": [["La", "8f", 0.1708, 0.0065, 0.0853], ["Se", "4e", 0, 0.4542, 0.25], ["O", "8f", 0.001, 0.2301, 0.4067], ["O", "8f", 0.0985, 0.3397, 0.7982], ["O", "8f", 0.2463, 0.4811, 0.6232]], "relaxed_in": "r²SCAN", "starting_structure": "a calculated one from the Open Quantum Materials Database"}, "values": {"band_gap_eV": 5.95, "gap_type": "indirect", "valence_top_at": "near k = (0.91, 0.29, −0.4)", "conduction_bottom_at": "Γ", "least_direct_gap_eV": 6.13, "least_direct_gap_at": "Γ", "numerical_error_eV": 0.06, "quasiparticle_weight_at_valence_top": 0.77, "quasiparticle_weight_at_conduction_bottom": 0.82, "gap_between_the_same_states_in_r²SCAN_eV": 4.11, "gap_between_the_same_states_with_bare_exchange_eV": 14.1, "band_gap_with_spin_orbit_eV": 5.94, "least_direct_gap_with_spin_orbit_eV": 6.1}, "ground_state": {"method": "r²SCAN", "program": "dft", "energy_above_hull_meV_per_atom": 0, "band_gap_eV": 4.11, "magnetic_order": "none"}, "notes_on_the_results": {"notes": ["On 30 k-points, with the screening and the empty bands cut off at 100 eV, G₀W₀'s gap is an unconverged 5.95 eV. Extrapolating the mesh, from 12 and 30 points, changes that by −0.02 eV. Extrapolating the basis, by runs with harder PAW files and cutoffs of up to 260 eV on a coarser mesh, and by a remainder that is fitted to higher cutoffs in small cells, changes it by +0.02 eV. An edge lies between the mesh's points, where the correction is interpolated. The numerical error is about ±0.06 eV, mostly from the basis.", "Spin–orbit coupling changes r²SCAN's gap by under 0.02 eV."]}, "run_times": {"this_property": ["G₀W₀@r²SCAN quasiparticle energies with their ground state, 4 runs (18 atoms): from 29 s (4 k-points, 662 bands, 100 eV screening cutoff) to 1.7 min (4 k-points, 1,320 bands, 165 eV screening cutoff) on 4 vCPUs (Intel Xeon), summing to 3.9 min.", "G₀W₀@r²SCAN quasiparticle energies with their ground state, 2 runs (18 atoms): 32 s (30 k-points, 662 bands, 100 eV screening cutoff) and 1.8 min (4 k-points, 2,539 bands, 260 eV screening cutoff) on 16 vCPUs.", "r²SCAN single point with band energies, 2 runs (18 atoms, 36 k-points): 10 s (bands at 2 k-points) and 13 s (bands at 11 k-points) on 4 vCPUs (Intel Xeon).", "r²SCAN+SOC single point with band energies (18 atoms, 36 k-points, with a search for the band edges over many further k-points): 21 s on 16 vCPUs (Intel Xeon).", "Together these used 59 vCPU-minutes."]}}